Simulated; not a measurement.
{"formula": "YbCuW2O8", "space_group": "P2/c", "property": "band gap", "method": {"name": "HSE06, without phonons or spin–orbit coupling", "program": "dft", "known_error": "We have no test on such magnets, and in our tests on 44 magnetic insulators of 3d metals HSE06 missed the measured gap by 0.7 eV on average."}, "notes": ["The least direct gap is taken within one spin.", "HSE06 with spin–orbit coupling isn't set up here for magnets.", "Spin–orbit coupling, which is left out, splits a partly filled f shell, and may change this gap markedly.", "Coordinates of k are in the reciprocal axes of the conventional cell.", "The remaining notes are on the crystal's structure and ground state.", "r²SCAN binds trivalent Yb too weakly, by about 0.6 eV for each Yb atom beyond its usual error, and divalent YbCl₂ by 0.4, in our tests against measurement. It also puts Yb's filled 4f levels too high, which narrows the gap of a compound of divalent Yb or closes it.", "r²SCAN can give a metal moments that are too large, or that the real one lacks, and can choose the wrong order."], "caution": "The crystal's structure or ground state is in some doubt; see the notes after the results.", "values": {"band_gap_eV": 1.2, "gap_type": "indirect", "valence_top_at": "zone-boundary point k = (0.5, 0.5, 0)", "conduction_bottom_at": "Γ", "least_direct_gap_eV": 1.26, "least_direct_gap_at": "zone-boundary point k = (0.5, 0.5, 0)", "band_gap_with_spin_orbit_eV": null, "sizes_of_the_largest_moments_within_atomic_spheres_μB": {"Yb": 0.98}}, "structure": {"cell": {"a": 4.956, "b": 5.938, "c": 10.873, "beta": 114.53}, "sites": [["Yb", "2e", 0, 0.1738, 0.25], ["Cu", "2f", 0.5, 0.7785, 0.25], ["W", "4g", 0.2391, 0.3246, 0.9868], ["O", "4g", 0.1567, 0.4103, 0.61], ["O", "4g", 0.2169, 0.1326, 0.1084], ["O", "4g", 0.2767, 0.1421, 0.8623], ["O", "4g", 0.345, 0.3898, 0.4033]], "relaxed_in": "r²SCAN", "starting_structure": "a measured one from the Crystallography Open Database"}, "ground_state": {"method": "r²SCAN", "program": "dft", "energy_above_hull_meV_per_atom": 0, "band_gap_eV": 0.0, "band_gap_with_spin_orbit_eV": 0.0, "magnetic_order": "ferromagnetic", "kind_of_order_is_decided_in_this_method": false}, "notes_on_the_results": {"notes": ["Both edges belong to the minority spin.", "The structure was relaxed as a metal's, since r²SCAN leaves it no gap.", "The remaining notes are on the crystal's structure and ground state.", "The magnetic order is undecided, since the lowest states are too close to rank with confidence.", "The ground state's Fermi level lies about 0.2 eV below a gap of about 1.3 eV, with 2 holes between them for every 24 atoms.", "With an open 4f shell on Yb, the crystal may really have a gap: in our tests r²SCAN left none in NaYbS₂, to which HSE06 gave 2.2 eV."]}, "run_times": {"this_property": ["HSE06 single point with band energies, 2 runs (24 atoms, 60 k-points, spin-polarised): 59 min (bands at 5 k-points) and 63 min (bands at 12 k-points) on 16 vCPUs (AMD EPYC)."]}}